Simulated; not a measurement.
{"formula": "BaCu5ZnP2", "space_group": "P4/mmm", "property": "orbital make-up of the electronic states", "method": {"name": "r²SCAN, with Löwdin's projections of the states", "program": "our DFT code", "known_error": "In our tests on 61 crystals, our DFT code and VASP agreed within 0.05 eV on a centre and 1 point on a share nine times in ten, but another choice of orbitals often changes a share by 10 to 60% of itself, and typically moves a centre by 0.1 eV, or by 0.3 for an early metal's d and 0.7 for a metal's p."}, "notes": ["Our DFT code projects the states on free atoms' orbitals, made orthogonal by Löwdin's method, and our own script averages over energy, so counts and shares are approximate.", "A shell's centre is the mean energy of the middle 80% of its filled states, over all its element's atoms, and its marks are the means around their 10% and 90% points. Its count includes its share of the bonds, so a formally empty shell has one too.", "In our tests against measurement (in arXiv:1505.05245 and arXiv:2007.11150), r²SCAN put the d states of Zn and Cd 1.6 to 3.2 eV too high.", "Energies are from the Fermi level, and states are counted down to −12 eV, or −17 for Ba 5p, Zn 3d and P 3p. A shell may have gaps between its marks, so its centre is a mean and needn't be a level. Weight in a distant band can pull a mark far out, and the centre too.", "Densities of states are of both spins, and are converged to about 5%, except beside narrow peaks and in dips. Those at the Fermi level are averaged over about 0.1 eV, so beside a steep edge they take in its tail.", "The empty d shell of Ba is projected on for the shares, and not for the counts.", "The d shell of Ba is wide enough to take in part of the neighbours' states, so its weight at the Fermi level can be too high.", "These states are calculated without spin–orbit coupling, which would split Ba 5p."], "caution": "Some of these results are doubtful; see the notes after them.", "structure": {"cell": {"a": 4.025, "c": 8.991}, "sites": [["Ba", "1a", 0, 0, 0], ["Cu", "1d", 0.5, 0.5, 0.5], ["Cu", "4i", 0, 0.5, 0.3284], ["Zn", "1b", 0, 0, 0.5], ["P", "2h", 0.5, 0.5, 0.2077]], "relaxed_in": "r²SCAN", "starting_structure": "a calculated one, made by putting other elements into a structure from the Materials Project or the Crystallography Open Database and relaxing it with the learned potential PET-OMat"}, "values": {"filled_shells": {"Ba 5p": {"electrons_per_atom": 6.0, "centre_eV": -13.88, "lower_mark_eV": -14.3, "upper_mark_eV": -12.9}, "Cu 3d": {"electrons_per_atom": 9.8, "centre_eV": -3.4, "lower_mark_eV": -4.8, "upper_mark_eV": -2.2}, "Zn 3d": {"electrons_per_atom": 10.0, "centre_eV": -7.68, "lower_mark_eV": -7.8, "upper_mark_eV": -7.2}, "P 3p": {"electrons_per_atom": 4.5, "centre_eV": -3.6, "lower_mark_eV": -6.1, "upper_mark_eV": -0.8}}, "states_at_the_fermi_level_per_eV_per_atom": 0.21, "mean_states_per_eV_per_atom_in_ranges_from_the_fermi_level": {"−1.5 to 0 eV": 0.36, "−0.3 to 0 eV": 0.24, "0 to 0.3 eV": 0.21, "0 to 1.5 eV": 0.24}, "shares_at_the_fermi_level_percent": {"P 3p": 27, "Cu 3d": 21, "Ba 5d": 10, "the rest": 42}, "states_at_the_fermi_level_per_eV_per_atom_of_its_element": {"Ba 5d": 0.18, "Cu 3d": 0.076, "Zn 3d": 0.002, "P 3p": 0.25}}, "ground_state": {"method": "r²SCAN", "program": "our DFT code", "energy_above_hull_meV_per_atom": 0, "magnetic_order": "none"}, "notes_on_the_results": {"notes": ["Within 1.5 eV of the Fermi level the density of states, per eV and atom and averaged over about 0.1 eV, is highest (0.46) at the lower end of that range. Within 1.5 eV of the Fermi level it is lowest (0.20) at +0.05 eV.", "The rest of the states lies in shells that aren't named, such as most elements' outer s, or in no orbital, as between the atoms. At the Fermi level it is so large that the named shells are a poor description. Most metals' empty p shells aren't projected on, so their neighbours' counts and shares take in part of that weight."]}, "run_times": {"this_property": ["Our DFT code, r²SCAN single point with density of states, 2 runs (9 atoms, 324 k-points, 2,048-point k-mesh for the density of states): 16 to 19 s each on 16 vCPUs (AMD EPYC).", "Of these, the runs added for the analysis of the shells (methods run: r²SCAN) used 4.3 vCPU-minutes.", "Of these, the runs added for the analysis of the Fermi level (methods run: r²SCAN) used 5.1 vCPU-minutes.", "A calculation may also rest on runs that weren't added for it."]}}